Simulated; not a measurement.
{"formula": "Y7SbS5", "space_group": "Cmcm", "property": "relaxed structure and formation energy", "method": {"name": "r²SCAN", "program": "dft", "known_error": "On compounds other than oxides and halides in our tests, it missed measured formation enthalpies by 0.06 eV per atom and volumes by 1.6% on average. Its competing phases and elements may have used any of our builds. Put on one zero, their energies agreed within 0.13 meV per atom in nine of ten, but about one magnetic run in fifty ended in another state."}, "notes": ["A learned potential took the relaxation's first steps, and DFT finished it. No distortion of lower symmetry was looked for, except any that an order of spins or orbitals brings, so the crystal may be unstable against one.", "The values with spin–orbit coupling rest on a further run, with no atom moved. All the others leave it out.", "The hull is built from a list of measured and predicted phases of these elements, in the same method. Most of those were relaxed by a learned potential and then loosely by DFT, which in a few left the potential's cell as it was.", "In our tests the cohesive energies of 22 transition metals missed by 0.4 eV per atom on average, and a compound carries its elements' errors in proportion.", "The states at the Fermi level are averaged over about 0.1 eV.", "A label such as Y1 counts that element's sites, in the structure's order.", "The formation energy is relative to hcp Y (ferromagnetic in r²SCAN, unlike the real metal; the moments lower that metal by about 40 meV per Y atom), rhombohedral Sb and orthorhombic S₈.", "Our list of phases has no other structure of this formula, so none was compared."], "structure": {"cell": {"a": 3.981, "b": 12.915, "c": 23.277}, "sites": [["Y", "4c", 0, 0.4771, 0.25], ["Y", "8f", 0, 0.0969, 0.6136], ["Y", "8f", 0, 0.1759, 0.1729], ["Y", "8f", 0, 0.3623, 0.5366], ["Sb", "4c", 0, 0.7994, 0.25], ["S", "4a", 0, 0, 0], ["S", "8f", 0, 0.2739, 0.0701], ["S", "8f", 0, 0.4575, 0.6399]], "relaxed_in": "r²SCAN", "before_relaxation": {"source": "a calculated one from the Alexandria database", "space_group": "Cmcm", "cell": {"a": 3.982, "b": 12.9, "c": 23.445}, "sites": [["Y", "4c", 0, 0.4808, 0.25], ["Y", "8f", 0, 0.0938, 0.6129], ["Y", "8f", 0, 0.1786, 0.1732], ["Y", "8f", 0, 0.3627, 0.5367], ["Sb", "4c", 0, 0.8024, 0.25], ["S", "4a", 0, 0, 0], ["S", "8f", 0, 0.2749, 0.0701], ["S", "8f", 0, 0.455, 0.6404]]}}, "values": {"formation_energy_eV_per_atom": -1.967, "energy_above_hull_meV_per_atom": 4, "cohesive_energy_eV_per_atom": 5.52, "band_gap_eV": 0.0, "states_at_fermi_level_per_eV_per_atom": 0.57, "unenhanced_sommerfeld_coefficient_mJ_per_K2_per_mol_of_atoms": 1.35, "density_g_per_cm3": 5.02, "volume_Å3_per_atom": 23.02, "magnetic_order": "none", "formation_energy_with_spin_orbit_eV_per_atom": -1.967, "band_gap_with_spin_orbit_eV": 0.0, "states_at_fermi_level_with_spin_orbit_per_eV_per_atom": 0.57, "dimensions_of_bonding": 3, "is_polar": false, "nearest_neighbours_Å": {"Y–S": 2.7, "Y–Sb": 3.04}, "neighbours": {"Y1": "2 S at 2.70 Å (144° apart) and 2 Sb at 3.04 Å [YS₂Sb₂, with angles of 82, 104 and 144°]", "Y2": "5 S (2 at 2.75, 2 at 2.79 and 1 at 2.93 Å) and 1 Sb at 3.45 Å [YS₅ square pyramid]", "Y3": "3 S (1 at 2.71 and 2 at 2.74 Å), 2 Sb at 3.12 Å and 1 Y at 3.59 Å", "Y4": "6 S at 2.70 to 2.80 Å [YS₆ octahedron]", "Sb": "8 Y (2 at 3.04, 4 at 3.12 and 2 at 3.45 Å)", "S1": "6 Y (4 at 2.80 and 2 at 2.93 Å)", "S2": "6 Y at 2.71 to 2.79 Å", "S3": "6 Y (2 at 2.70, 2 at 2.74 and 2 at 2.75 Å)"}, "shortest_distances_of_other_pairs_Å": {"Sb–Sb": 3.98}, "lowest_mixture_of_other_formulas": [{"formula": "YS", "space_group": "Fm-3m", "share_of_atoms": 0.615, "formation_energy_eV_per_atom": -2.264, "structure_is_from": "the Materials Project"}, {"formula": "Y3SbS", "space_group": "Cmcm", "share_of_atoms": 0.385, "formation_energy_eV_per_atom": -1.503, "structure_is_by_analogy": true}], "energy_above_that_mixture_meV_per_atom": 4}, "notes_on_the_results": {"notes": ["Through its 2 to 6 S, each Y shares edges with 0 to 12 Y, and corners with 6 to 10 Y (Y–S–Y 86 to 180°). That count leaves out Sb.", "No lower state came from starting with parallel or opposed spins. The first, coarse run had moments, which died in the relaxation."]}, "run_times": {"relaxation_and_ground_state": ["The learned potential PET-MAD, first guess at the structure, which DFT may not use (26 atoms): 15 s on 4 vCPUs (AMD EPYC).", "r²SCAN single point, 2 runs (26 atoms): 34 s (54 k-points, light settings) and 56 s (20 k-points, spin-polarised) on 4 vCPUs (AMD EPYC).", "r²SCAN single point, 11 runs: from 12 s (26 atoms, 96 k-points, light settings) to 3.3 min (52 atoms, 48 k-points, spin-polarised, light settings) on 16 vCPUs (AMD EPYC), summing to 8.7 min.", "r²SCAN relaxation, 2 runs (26 atoms, 80 k-points, spin-polarised, 6 steps): 75 to 80 s each on 16 vCPUs (AMD EPYC).", "r²SCAN single point with band energies (26 atoms, 80 k-points, bands at 90 k-points): 37 s on 16 vCPUs (AMD EPYC).", "r²SCAN single point with density of states (26 atoms, 54 k-points, 432-point k-mesh for the density of states): 34 s on 16 vCPUs (AMD EPYC).", "r²SCAN+SOC single point with density of states (26 atoms, 54 k-points, 432-point k-mesh for the density of states): 1.7 min on 16 vCPUs (AMD EPYC).", "Together these used 3.9 vCPU-hours."]}}